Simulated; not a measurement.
{"series": "O between the atoms in different crystals", "what_changes": "the host, in order of its band gap", "about": "These values are gathered from the members' own records, and the series may have further members that aren't given here. A pair of members is compared in the methods that have both. The methods disagree on it if two put it in opposite orders, each by more than any stated margin, and it's otherwise too close to tell if one is within that margin. Signs are counted likewise. A percentage is null where the mean size is within the margin. Agreement between methods doesn't show that they're right.", "quantities": [{"quantity": "the donor level, at which it stops being positive, in eV below the conduction-band bottom", "methods_and_checks": ["Each member is one guest atom in a supercell at one k-point, corrected for the cell's size, and usually by a larger cell in r²SCAN, which in narrow gaps has four. With VASP its structures were searched for in PBEsol and relaxed in r²SCAN, with rVV10 where that is named. The hybrids HSE06 and DD-RSH-CAM, in our DFT code, start mainly from those and from each other's, and r²SCAN's levels are set against HSE06's band edges, so the three aren't independent. Spin–orbit coupling is left out. Where an element has several sites, members may be on different ones. A value that isn't settled is left out, and the members' own records have further doubts. On 104 measured levels r²SCAN was 14% of the gap off on average, which passed our mark. It missed on 3d metals on a site and in Ge. On 105 measured levels HSE06 was 13% of the gap off on average, which passed our mark. It missed on 3d metals on a site, on interstitials and in Ge. On 98 measured levels DD-RSH-CAM was 16% of the gap off on average, which passed our mark. It missed on 3d metals on a site, on interstitials, in Ge, on single acceptors, on interstitial hydrogen and on 3d metals. The tests of the method as it's run here weren't blind: the calculation, and our rules for which values count, were refined after results on those cases had been seen, though nothing was fitted to them. In earlier blind tests against measurement, all three passed our mark on hydrogen and missed it on single donors, and r²SCAN passed it on 3d metals and missed it on single acceptors. A level in the gap is never negative, so the tally of signs says nothing here."], "members": [{"member": "InN (P6_3mc)", "note": "None is counted, though there may be one, in r²SCAN. It isn't settled in HSE06 and DD-RSH-CAM. It was also given starting structures that our other runs suggested, which other members may have lacked. At a charge of +3 and +2 it has taken one N's site in r²SCAN, so the atom without a site is the host's."}, {"member": "InSb (F-43m)", "note": "None is counted, though there may be one, in each method."}, {"member": "InAs (F-43m)", "note": "None is counted, though there may be one, in each method."}, {"member": "MoSi2 (P6_222)", "note": "None is counted, though there may be one, in r²SCAN. It isn't settled in HSE06 and DD-RSH-CAM."}, {"member": "Sb2Te3 (R-3m)", "note": "None is counted, though there may be one, in each method."}, {"member": "RuSi (P2_13)", "note": "None is counted, though there may be one, in each method."}, {"member": "Te (P3_121)", "note": "None is counted, though there may be one, in each method."}, {"member": "Ge (Fd-3m)", "note": "None is counted, though there may be one, in each method."}, {"member": "BiSbTe3 (P2/m)", "note": "None is counted, though there may be one, in each method."}, {"member": "GeTe (R3m)", "note": "None is counted, though there may be one, in each method."}, {"member": "GaSb (F-43m)", "note": "None is counted, though there may be one, in each method."}, {"member": "Bi3SbTe6 (R-3m)", "note": "None was found in each method."}, {"member": "GeSi3 (P-4m2)", "note": "None is counted, though there may be one, in each method."}, {"member": "PbSe (Fm-3m)", "note": "None is counted, though there may be one, in each method."}, {"member": "PbS (Fm-3m)", "note": "None is counted, though there may be one, in each method."}, {"member": "Bi2Se3 (R-3m)", "note": "None is counted, though there may be one, in each method."}, {"member": "Bi2Te3 (R-3m)", "note": "None is counted, though there may be one, in each method."}, {"member": "In3AlAs4 (P-43m)", "note": "None was found in each method."}, {"member": "GaAlSb2 (P-4m2)", "note": "None was found in each method."}, {"member": "GeSi (F-43m)", "note": "None is counted, though there may be one, in each method."}, {"member": "Si (Fd-3m)", "note": "None is counted, though there may be one, in each method."}, {"member": "In4AsP3 (P-43m)", "note": "It is (+2/0) in DD-RSH-CAM. None was found in r²SCAN+rVV10 and HSE06. It was also given starting structures that our other runs suggested, which other members may have lacked.", "DD-RSH-CAM": 1.16}, {"member": "InSe (R3m)", "note": "None is counted, though there may be one, in each method."}, {"member": "MoTe2 (P6_3/mmc)", "note": "None is counted, though there may be one, in r²SCAN+rVV10 and HSE06. It isn't settled in DD-RSH-CAM."}, {"member": "GaAs (F-43m)", "note": "None is counted, though there may be one, in each method."}, {"member": "MoSe2 (P6_3/mmc)", "note": "None was found in each method."}, {"member": "MoS2 (P6_3/mmc)", "note": "None is counted, though there may be one, in each method."}, {"member": "MoS2 (R3m)", "note": "None is counted, though there may be one, in each method."}, {"member": "GeSe (Pnma)", "note": "None is counted, though there may be one, in each method."}, {"member": "Al2SbAs (P-4m2)", "note": "It has no larger supercell.", "r²SCAN+rVV10": 1.25, "HSE06": 1.16, "DD-RSH-CAM": 1.31}, {"member": "InP (F-43m)", "note": "None is counted, though there may be one, in each method."}, {"member": "Ga7AlAs8 (F-43m)", "note": "None is counted, though there may be one, in each method."}, {"member": "CdSe (P6_3mc)", "r²SCAN+rVV10": 1.37, "HSE06": 1.32, "DD-RSH-CAM": 1.57}, {"member": "Ge4Se3S (P-1)", "note": "None is counted, though there may be one, in each method."}, {"member": "Sb2Se3 (Pnma)", "note": "It is (+2/0) in each method.", "r²SCAN+rVV10": 1.09, "HSE06": 1.06, "DD-RSH-CAM": 1.04}, {"member": "WSe2 (P6_3/mmc)", "note": "None is counted, though there may be one, in each method."}, {"member": "WS2 (P6_3/mmc)", "note": "None is counted, though there may be one, in each method."}, {"member": "Al4Sb3As (P-43m)", "note": "It has no larger supercell.", "r²SCAN+rVV10": 1.24, "HSE06": 1.35, "DD-RSH-CAM": 1.34}, {"member": "CdTe (F-43m)", "note": "None is counted, though there may be one, in each method."}, {"member": "Ge4SeS3 (P-1)", "note": "None is counted, though there may be one, in each method."}, {"member": "Ga3AlAs4 (P-43m)", "note": "None was found in each method."}, {"member": "HfS2 (P-3m1)", "note": "It is (+2/0) in each method. It was also given starting structures that our other runs suggested, which other members may have lacked.", "r²SCAN+rVV10": 1.54, "HSE06": 1.56, "DD-RSH-CAM": 1.64}, {"member": "BAs (F-43m)", "note": "None is counted, though there may be one, in each method."}, {"member": "Al8SbAs7 (F-43m)", "note": "It is (+1/−1) in r²SCAN. A spread carrier makes it less sure in HSE06 and DD-RSH-CAM.", "r²SCAN": 1.31, "HSE06": 1.48, "DD-RSH-CAM": 1.6}, {"member": "BP (F-43m)", "note": "None is counted, though there may be one, in each method."}, {"member": "AlSb (F-43m)", "note": "None is counted, though there may be one, in each method."}, {"member": "GaAlAs2 (P-4m2)", "note": "None is counted, though there may be one, in each method."}, {"member": "Sb2S3 (Pnma)", "note": "It is (+4/0) in each method. At a charge of +4 it has taken one S's site in r²SCAN+rVV10, so the atom without a site is the host's.", "r²SCAN+rVV10": 1.3, "HSE06": 1.31, "DD-RSH-CAM": 1.28}, {"member": "As2Se3 (P2_1/c)", "note": "It is (+2/0) in each method.", "r²SCAN+rVV10": 1.6, "HSE06": 1.68, "DD-RSH-CAM": 1.72}, {"member": "CdS (F-43m)", "r²SCAN": 1.4, "HSE06": 1.42, "DD-RSH-CAM": 1.6}, {"member": "Ta3N5 (Cmcm)", "note": "It is (+2/0) in each method. It was also given starting structures that our other runs suggested, which other members may have lacked. At a charge of +4, +2 and 0 it has taken one N's site in r²SCAN, so the atom without a site is the host's.", "r²SCAN": 1.46, "HSE06": 1.36, "DD-RSH-CAM": 1.3}, {"member": "CdS (P6_3mc)", "note": "It was also given starting structures that our other runs suggested, which other members may have lacked.", "r²SCAN+rVV10": 1.66, "HSE06": 1.59, "DD-RSH-CAM": 1.78}, {"member": "SiC (F-43m)", "note": "It was also given starting structures that our other runs suggested, which other members may have lacked. At a charge of +4 it has taken one C's site in r²SCAN, so the atom without a site is the host's.", "r²SCAN": 1.56, "HSE06": 1.75, "DD-RSH-CAM": 1.77}, {"member": "GeSe2 (I-42d)", "note": "It is (+2/0) in each method.", "r²SCAN+rVV10": 2.03, "HSE06": 2.06, "DD-RSH-CAM": 2.28}, {"member": "GeAsSe (Pnna)", "note": "It is (+2/0) in each method.", "r²SCAN+rVV10": 1.96, "HSE06": 1.92, "DD-RSH-CAM": 2.03}, {"member": "AlAs (F-43m)", "note": "None is counted, though there may be one, in each method."}, {"member": "GaP (F-43m)", "note": "None is counted, though there may be one, in each method."}, {"member": "ZnTe (F-43m)", "note": "None is counted, though there may be one, in each method."}, {"member": "InAl3As4 (P-43m)", "note": "It is (+2/0) in each method. It was also given starting structures that our other runs suggested, which other members may have lacked.", "r²SCAN": 2.0, "HSE06": 1.99, "DD-RSH-CAM": 2.03}, {"member": "ZnSe (F-43m)", "r²SCAN": 2.24, "HSE06": 2.29, "DD-RSH-CAM": 2.63}, {"member": "Ga3AlP4 (P-43m)", "note": "None was found in each method."}, {"member": "InAlP2 (P-4m2)", "note": "None was found in HSE06 and DD-RSH-CAM. None is counted, though there may be one, in r²SCAN."}, {"member": "AlP (F-43m)", "note": "None is counted, though there may be one, in each method."}, {"member": "GaAl3P4 (P-43m)", "note": "None was found in each method."}, {"member": "MgZn7Se8 (F-43m)", "note": "None is counted, though there may be one, in each method."}, {"member": "InAl3P4 (P-43m)", "note": "None is counted, though there may be one, in r²SCAN. It isn't settled in HSE06 and DD-RSH-CAM."}, {"member": "MgZn3Se4 (P-43m)", "r²SCAN": 2.46, "HSE06": 2.51, "DD-RSH-CAM": 2.91}, {"member": "GaN (P6_3mc)", "note": "It is (+2/0) in DD-RSH-CAM. It was also given starting structures that our other runs suggested, which other members may have lacked. At a charge of +3, +2 and +1 it has taken one N's site in r²SCAN, so the atom without a site is the host's.", "r²SCAN": 1.66, "HSE06": 1.72, "DD-RSH-CAM": 1.72}, {"member": "Zn4SeS3 (P-43m)", "r²SCAN": 2.64, "HSE06": 2.71, "DD-RSH-CAM": 2.99}, {"member": "Mg3CdTe4 (P-43m)", "r²SCAN+rVV10": 2.48, "HSE06": 2.59, "DD-RSH-CAM": 2.93}, {"member": "MgZnSe2 (P-4m2)", "note": "It was also given starting structures that our other runs suggested, which other members may have lacked.", "r²SCAN+rVV10": 2.69, "HSE06": 2.74, "DD-RSH-CAM": 3.19}, {"member": "SiC (P6_3mc)", "note": "It was also given starting structures that our other runs suggested, which other members may have lacked.", "r²SCAN": 2.51, "HSE06": 2.7, "DD-RSH-CAM": 2.71}, {"member": "ZnS (F-43m)", "r²SCAN": 2.88, "HSE06": 2.95, "DD-RSH-CAM": 3.25}, {"member": "YAl3N4 (Cm)", "note": "It was also given starting structures that our other runs suggested, which other members may have lacked. At a charge of +4, +3, +2, +1 and 0 it has taken one N's site in r²SCAN, so the atom without a site is the host's.", "r²SCAN": 2.21, "HSE06": 2.28, "DD-RSH-CAM": 2.24}, {"member": "B4C (Cm)", "note": "None was found in each method."}, {"member": "InAl7N8 (Cm)", "note": "It was also given starting structures that our other runs suggested, which other members may have lacked. At a charge of +3, +2 and +1 it has taken one N's site in r²SCAN, so the atom without a site is the host's.", "r²SCAN": 2.45, "HSE06": 2.58, "DD-RSH-CAM": 2.66}, {"member": "Al7BN8 (Cm)", "note": "It was also given starting structures that our other runs suggested, which other members may have lacked. At a charge of +3 and 0 it has taken one N's site in r²SCAN, so the atom without a site is the host's.", "r²SCAN": 3.18, "HSE06": 3.28, "DD-RSH-CAM": 3.46}, {"member": "C (Fd-3m)", "note": "None is counted, though there may be one, in each method."}, {"member": "GaAl7N8 (Cm)", "note": "It is (+2/0) in DD-RSH-CAM. It was also given starting structures that our other runs suggested, which other members may have lacked. At a charge of +3, +2 and +1 it has taken one N's site in r²SCAN, so the atom without a site is the host's.", "r²SCAN": 3.43, "HSE06": 3.52, "DD-RSH-CAM": 3.67}, {"member": "ScAl7N8 (Cm)", "note": "It was also given starting structures that our other runs suggested, which other members may have lacked. At a charge of +4, +3, +2, +1 and 0 it has taken one N's site in r²SCAN, so the atom without a site is the host's.", "r²SCAN": 3.07, "HSE06": 3.14, "DD-RSH-CAM": 3.16}, {"member": "BN (P6_3/mmc)", "note": "None is counted, though there may be one, in each method."}, {"member": "AlN (P6_3mc)", "note": "It was also given starting structures that our other runs suggested, which other members may have lacked. At a charge of +3, +2 and +1 it has taken one N's site in r²SCAN, so the atom without a site is the host's.", "r²SCAN": 3.71, "HSE06": 3.8, "DD-RSH-CAM": 3.96}, {"member": "Si2CN4 (Aea2)", "note": "It is (+2/0) in each method. It was also given starting structures that our other runs suggested, which other members may have lacked. At a charge of +2 it has taken one N's site in r²SCAN, so the atom without a site is the host's.", "r²SCAN": 5.27, "HSE06": 5.32, "DD-RSH-CAM": 6.16}, {"member": "Si3N4 (P6_3/m)", "note": "None is counted, though there may be one, in r²SCAN. It isn't settled in HSE06 and DD-RSH-CAM. It was also given starting structures that our other runs suggested, which other members may have lacked. At a charge of +2 and +1 it has taken one N's site in r²SCAN, so the atom without a site is the host's."}, {"member": "BN (F-43m)", "r²SCAN": 4.18, "HSE06": 4.41, "DD-RSH-CAM": 4.62}, {"member": "Si3N4 (P31c)", "note": "It is (+2/0) in each method. It was also given starting structures that our other runs suggested, which other members may have lacked. At a charge of +3 and +2 it has taken one N's site in r²SCAN, so the atom without a site is the host's.", "r²SCAN": 4.97, "HSE06": 5.09, "DD-RSH-CAM": 5.42}, {"member": "CaF2 (Fm-3m)", "note": "At a charge of −1 and −2 it has taken one F's site in r²SCAN, so the atom without a site is the host's.", "r²SCAN": 7.92, "HSE06": 7.77, "DD-RSH-CAM": 9.37}, {"member": "MgF2 (P4_2/mnm)", "note": "It has no larger supercell. At a charge of −2 it has taken one F's site in r²SCAN, so the atom without a site is the host's.", "r²SCAN": 7.85, "HSE06": 7.91, "DD-RSH-CAM": 9.19}, {"member": "AlF3 (R-3c)", "note": "At a charge of −1 and −2 it has taken one F's site in r²SCAN, so the atom without a site is the host's.", "r²SCAN": 8.55, "HSE06": 8.56, "DD-RSH-CAM": 10.29}], "agreement": {"margin": 0.05, "all methods": {"on_each_member's_sign": {"agree": 35, "disagree": 0}, "on_each_pair's_order": {"agree": 556, "disagree": 11, "too_close_to_tell": 28}}, "HSE06 against DD-RSH-CAM": {"on_each_member's_sign": {"agree": 35, "disagree": 0}, "on_each_pair's_order": {"agree": 558, "disagree": 7, "too_close_to_tell": 30}, "mean_difference": -0.284, "mean_absolute_difference_as_percent_of_the_mean_size": 9.3, "mean_absolute_difference_in_changes_between_members_as_percent_of_their_mean_size": 17.2}, "r²SCAN against DD-RSH-CAM": {"on_each_member's_sign": {"agree": 23, "disagree": 0}, "on_each_pair's_order": {"agree": 243, "disagree": 3, "too_close_to_tell": 7}, "mean_difference": -0.426, "mean_absolute_difference_as_percent_of_the_mean_size": 11.4, "mean_absolute_difference_in_changes_between_members_as_percent_of_their_mean_size": 17.8}, "r²SCAN+rVV10 against DD-RSH-CAM": {"on_each_member's_sign": {"agree": 12, "disagree": 0}, "on_each_pair's_order": {"agree": 63, "disagree": 1, "too_close_to_tell": 2}, "mean_difference": -0.158, "mean_absolute_difference_as_percent_of_the_mean_size": 9.2, "mean_absolute_difference_in_changes_between_members_as_percent_of_their_mean_size": 25.0}}}, {"quantity": "the acceptor level, at which it turns negative, in eV above the valence-band top", "methods_and_checks": ["Each member is one guest atom in a supercell at one k-point, corrected for the cell's size, and usually by a larger cell in r²SCAN, which in narrow gaps has four. With VASP its structures were searched for in PBEsol and relaxed in r²SCAN, with rVV10 where that is named. The hybrids HSE06 and DD-RSH-CAM, in our DFT code, start mainly from those and from each other's, and r²SCAN's levels are set against HSE06's band edges, so the three aren't independent. Spin–orbit coupling is left out. Where an element has several sites, members may be on different ones. A value that isn't settled is left out, and the members' own records have further doubts. On 104 measured levels r²SCAN was 14% of the gap off on average, which passed our mark. It missed on 3d metals on a site and in Ge. On 105 measured levels HSE06 was 13% of the gap off on average, which passed our mark. It missed on 3d metals on a site, on interstitials and in Ge. On 98 measured levels DD-RSH-CAM was 16% of the gap off on average, which passed our mark. It missed on 3d metals on a site, on interstitials, in Ge, on single acceptors, on interstitial hydrogen and on 3d metals. The tests of the method as it's run here weren't blind: the calculation, and our rules for which values count, were refined after results on those cases had been seen, though nothing was fitted to them. In earlier blind tests against measurement, all three passed our mark on hydrogen and missed it on single donors, and r²SCAN passed it on 3d metals and missed it on single acceptors. A level in the gap is never negative, so the tally of signs says nothing here."], "members": [{"member": "InN (P6_3mc)", "note": "None is counted, though there may be one, in r²SCAN. It isn't settled in HSE06 and DD-RSH-CAM. It was also given starting structures that our other runs suggested, which other members may have lacked. At a charge of +3 and +2 it has taken one N's site in r²SCAN, so the atom without a site is the host's."}, {"member": "InSb (F-43m)", "note": "None is counted, though there may be one, in each method."}, {"member": "InAs (F-43m)", "note": "None is counted, though there may be one, in each method."}, {"member": "MoSi2 (P6_222)", "note": "It is (0/−2) in r²SCAN. It isn't settled in HSE06 and DD-RSH-CAM.", "r²SCAN": 0.46}, {"member": "Sb2Te3 (R-3m)", "note": "It is (0/−2) in each method.", "r²SCAN+rVV10": 0.04, "HSE06": 0.1, "DD-RSH-CAM": 0.01}, {"member": "RuSi (P2_13)", "note": "None is counted, though there may be one, in each method."}, {"member": "Te (P3_121)", "note": "None is counted, though there may be one, in each method."}, {"member": "Ge (Fd-3m)", "note": "None is counted, though there may be one, in each method."}, {"member": "BiSbTe3 (P2/m)", "note": "It is (0/−2) in each method.", "r²SCAN+rVV10": 0.27, "HSE06": 0.36, "DD-RSH-CAM": 0.27}, {"member": "GeTe (R3m)", "note": "It is (0/−2) in r²SCAN+rVV10 and HSE06. A hydrogen-like model gives it in DD-RSH-CAM.", "r²SCAN+rVV10": 0.03, "HSE06": 0.03, "DD-RSH-CAM": 0.0}, {"member": "GaSb (F-43m)", "note": "It is (0/−2) in DD-RSH-CAM. None is counted, though there may be one, in r²SCAN+rVV10 and HSE06.", "DD-RSH-CAM": 1.0}, {"member": "Bi3SbTe6 (R-3m)", "note": "It is (0/−2) in each method.", "r²SCAN+rVV10": 0.45, "HSE06": 0.52, "DD-RSH-CAM": 0.41}, {"member": "GeSi3 (P-4m2)", "note": "None is counted, though there may be one, in each method."}, {"member": "PbSe (Fm-3m)", "note": "It is (0/−2) in each method.", "r²SCAN+rVV10": 0.15, "HSE06": 0.24, "DD-RSH-CAM": 0.14}, {"member": "PbS (Fm-3m)", "note": "It is (0/−2) in each method.", "r²SCAN+rVV10": 0.23, "HSE06": 0.34, "DD-RSH-CAM": 0.26}, {"member": "Bi2Se3 (R-3m)", "note": "It is (0/−2) in each method.", "r²SCAN+rVV10": 0.49, "HSE06": 0.57, "DD-RSH-CAM": 0.47}, {"member": "Bi2Te3 (R-3m)", "note": "It is (0/−2) in each method.", "r²SCAN+rVV10": 0.5, "HSE06": 0.56, "DD-RSH-CAM": 0.44}, {"member": "In3AlAs4 (P-43m)", "note": "None was found in each method."}, {"member": "GaAlSb2 (P-4m2)", "note": "It is (0/−2) in each method.", "r²SCAN+rVV10": 0.74, "HSE06": 0.78, "DD-RSH-CAM": 0.73}, {"member": "As2Se3 (C2/m)", "note": "It is (0/−2) in each method.", "r²SCAN+rVV10": 0.58, "HSE06": 0.57, "DD-RSH-CAM": 0.51}, {"member": "GeSi (F-43m)", "note": "None is counted, though there may be one, in each method."}, {"member": "Si (Fd-3m)", "note": "None is counted, though there may be one, in each method."}, {"member": "In4AsP3 (P-43m)", "note": "None was found in each method. It was also given starting structures that our other runs suggested, which other members may have lacked."}, {"member": "InSe (R3m)", "note": "None is counted, though there may be one, in each method."}, {"member": "MoTe2 (P6_3/mmc)", "note": "It isn't settled in DD-RSH-CAM.", "r²SCAN+rVV10": 1.18, "HSE06": 1.09}, {"member": "GaAs (F-43m)", "note": "It is (0/−2) in each method.", "r²SCAN": 1.13, "HSE06": 1.24, "DD-RSH-CAM": 1.23}, {"member": "MoSe2 (P6_3/mmc)", "r²SCAN+rVV10": 1.33, "HSE06": 1.32, "DD-RSH-CAM": 1.27}, {"member": "MoS2 (P6_3/mmc)", "note": "None is counted, though there may be one, in each method."}, {"member": "MoS2 (R3m)", "note": "None is counted, though there may be one, in each method."}, {"member": "GeSe (Pnma)", "note": "It is (0/−2) in each method.", "r²SCAN+rVV10": 0.97, "HSE06": 1.08, "DD-RSH-CAM": 1.09}, {"member": "Al2SbAs (P-4m2)", "note": "It has no larger supercell.", "r²SCAN+rVV10": 0.41, "HSE06": 0.34, "DD-RSH-CAM": 0.43}, {"member": "InP (F-43m)", "note": "None is counted, though there may be one, in each method."}, {"member": "Ga7AlAs8 (F-43m)", "note": "It is (0/−2) in each method.", "r²SCAN": 1.27, "HSE06": 1.37, "DD-RSH-CAM": 1.38}, {"member": "CdSe (P6_3mc)", "note": "None was found in each method."}, {"member": "Ge4Se3S (P-1)", "note": "It is (0/−2) in each method.", "r²SCAN+rVV10": 0.94, "HSE06": 1.05, "DD-RSH-CAM": 1.06}, {"member": "Sb2Se3 (Pnma)", "note": "It is (0/−2) in each method.", "r²SCAN+rVV10": 0.45, "HSE06": 0.62, "DD-RSH-CAM": 0.6}, {"member": "WSe2 (P6_3/mmc)", "note": "None is counted, though there may be one, in each method."}, {"member": "WS2 (P6_3/mmc)", "note": "None is counted, though there may be one, in each method."}, {"member": "Al4Sb3As (P-43m)", "note": "It is (0/−2) in HSE06 and DD-RSH-CAM. It has no larger supercell.", "r²SCAN+rVV10": 0.55, "HSE06": 0.56, "DD-RSH-CAM": 0.56}, {"member": "CdTe (F-43m)", "note": "It is (0/−2) in each method.", "r²SCAN+rVV10": 1.18, "HSE06": 1.33, "DD-RSH-CAM": 1.52}, {"member": "Ge4SeS3 (P-1)", "note": "It is (0/−2) in each method.", "r²SCAN+rVV10": 1.03, "HSE06": 1.14, "DD-RSH-CAM": 1.15}, {"member": "Ga3AlAs4 (P-43m)", "note": "It is (0/−2) in each method.", "r²SCAN": 1.35, "HSE06": 1.44, "DD-RSH-CAM": 1.45}, {"member": "HfS2 (P-3m1)", "note": "It is (0/−2) in each method. It was also given starting structures that our other runs suggested, which other members may have lacked.", "r²SCAN+rVV10": 1.43, "HSE06": 1.52, "DD-RSH-CAM": 1.68}, {"member": "BAs (F-43m)", "note": "None is counted, though there may be one, in each method."}, {"member": "Al8SbAs7 (F-43m)", "note": "It is (+1/−1) in r²SCAN. A spread carrier makes it less sure in HSE06 and DD-RSH-CAM.", "r²SCAN": 0.34, "HSE06": 0.38, "DD-RSH-CAM": 0.48}, {"member": "BP (F-43m)", "note": "None is counted, though there may be one, in each method."}, {"member": "AlSb (F-43m)", "note": "It is (0/−2) in r²SCAN+rVV10 and HSE06. A spread carrier makes it less sure in DD-RSH-CAM.", "r²SCAN+rVV10": 0.66, "HSE06": 0.66, "DD-RSH-CAM": 0.64}, {"member": "GaAlAs2 (P-4m2)", "note": "It is (0/−2) in each method.", "r²SCAN": 1.1, "HSE06": 1.17, "DD-RSH-CAM": 1.22}, {"member": "Sb2S3 (Pnma)", "note": "It is (0/−2) in each method. At a charge of +4 it has taken one S's site in r²SCAN+rVV10, so the atom without a site is the host's.", "r²SCAN+rVV10": 0.68, "HSE06": 0.8, "DD-RSH-CAM": 0.82}, {"member": "As2Se3 (P2_1/c)", "note": "It is (0/−2) in each method.", "r²SCAN+rVV10": 1.39, "HSE06": 1.54, "DD-RSH-CAM": 1.61}, {"member": "CdS (F-43m)", "note": "It is (0/−2) in r²SCAN and DD-RSH-CAM. None was found in HSE06.", "r²SCAN": 2.0, "DD-RSH-CAM": 2.57}, {"member": "Ta3N5 (Cmcm)", "note": "It is (0/−2) in r²SCAN. None is counted, though there may be one, in HSE06 and DD-RSH-CAM. It was also given starting structures that our other runs suggested, which other members may have lacked. At a charge of +4, +2 and 0 it has taken one N's site in r²SCAN, so the atom without a site is the host's.", "r²SCAN": 2.22}, {"member": "CdS (P6_3mc)", "note": "It is (0/−2) in r²SCAN+rVV10. None was found in HSE06 and DD-RSH-CAM. It was also given starting structures that our other runs suggested, which other members may have lacked.", "r²SCAN+rVV10": 2.11}, {"member": "SiC (F-43m)", "note": "None is counted, though there may be one, in HSE06. It isn't settled in r²SCAN and DD-RSH-CAM. It was also given starting structures that our other runs suggested, which other members may have lacked. At a charge of +4 it has taken one C's site in r²SCAN, so the atom without a site is the host's."}, {"member": "GeSe2 (I-42d)", "note": "It is (0/−2) in each method.", "r²SCAN+rVV10": 1.92, "HSE06": 2.08, "DD-RSH-CAM": 2.27}, {"member": "GeAsSe (Pnna)", "note": "It is (0/−2) in each method.", "r²SCAN+rVV10": 2.01, "HSE06": 2.16, "DD-RSH-CAM": 2.23}, {"member": "AlAs (F-43m)", "note": "It is (0/−2) in each method.", "r²SCAN": 1.05, "HSE06": 1.1, "DD-RSH-CAM": 1.22}, {"member": "GaP (F-43m)", "note": "It is (0/−2) in each method.", "r²SCAN": 2.01, "HSE06": 2.06, "DD-RSH-CAM": 2.09}, {"member": "ZnTe (F-43m)", "note": "It is (0/−2) in each method.", "r²SCAN+rVV10": 1.22, "HSE06": 1.29, "DD-RSH-CAM": 1.4}, {"member": "InAl3As4 (P-43m)", "note": "It is (0/−2) in each method. It was also given starting structures that our other runs suggested, which other members may have lacked.", "r²SCAN": 0.91, "HSE06": 0.98, "DD-RSH-CAM": 1.03}, {"member": "ZnSe (F-43m)", "note": "It is (0/−2) in each method.", "r²SCAN": 1.56, "HSE06": 1.67, "DD-RSH-CAM": 1.96}, {"member": "Ga3AlP4 (P-43m)", "note": "It is (0/−2) in each method.", "r²SCAN": 2.09, "HSE06": 2.12, "DD-RSH-CAM": 2.17}, {"member": "InAlP2 (P-4m2)", "note": "It is (0/−2) in each method.", "r²SCAN": 1.68, "HSE06": 1.75, "DD-RSH-CAM": 1.83}, {"member": "AlP (F-43m)", "note": "It is (0/−2) in each method.", "r²SCAN": 1.71, "HSE06": 1.73, "DD-RSH-CAM": 1.89}, {"member": "GaAl3P4 (P-43m)", "note": "It is (0/−2) in each method.", "r²SCAN": 1.64, "HSE06": 1.67, "DD-RSH-CAM": 1.78}, {"member": "MgZn7Se8 (F-43m)", "note": "It is (0/−2) in each method.", "r²SCAN": 1.62, "HSE06": 1.73, "DD-RSH-CAM": 2.04}, {"member": "InAl3P4 (P-43m)", "note": "It is (0/−2) in each method.", "r²SCAN": 1.62, "HSE06": 1.66, "DD-RSH-CAM": 1.76}, {"member": "MgZn3Se4 (P-43m)", "note": "It is (0/−2) in each method.", "r²SCAN": 1.76, "HSE06": 1.87, "DD-RSH-CAM": 2.19}, {"member": "GaN (P6_3mc)", "note": "It is (0/−2) in each method. It was also given starting structures that our other runs suggested, which other members may have lacked. At a charge of +3, +2 and +1 it has taken one N's site in r²SCAN, so the atom without a site is the host's.", "r²SCAN": 2.68, "HSE06": 2.79, "DD-RSH-CAM": 3.19}, {"member": "Zn4SeS3 (P-43m)", "note": "It is (0/−2) in each method.", "r²SCAN": 1.78, "HSE06": 1.89, "DD-RSH-CAM": 2.25}, {"member": "Mg3CdTe4 (P-43m)", "note": "It is (0/−2) in each method.", "r²SCAN+rVV10": 1.32, "HSE06": 1.4, "DD-RSH-CAM": 1.67}, {"member": "MgZnSe2 (P-4m2)", "note": "It is (0/−2) in each method. It was also given starting structures that our other runs suggested, which other members may have lacked.", "r²SCAN+rVV10": 1.84, "HSE06": 1.96, "DD-RSH-CAM": 2.35}, {"member": "SiC (P6_3mc)", "note": "It is (0/−2) in each method. It was also given starting structures that our other runs suggested, which other members may have lacked.", "r²SCAN": 2.48, "HSE06": 2.46, "DD-RSH-CAM": 2.58}, {"member": "ZnS (F-43m)", "note": "It is (0/−2) in each method.", "r²SCAN": 2.23, "HSE06": 2.32, "DD-RSH-CAM": 2.74}, {"member": "YAl3N4 (Cm)", "note": "It is (0/−2) in each method. It was also given starting structures that our other runs suggested, which other members may have lacked. At a charge of +4, +3, +2, +1 and 0 it has taken one N's site in r²SCAN, so the atom without a site is the host's.", "r²SCAN": 3.0, "HSE06": 3.0, "DD-RSH-CAM": 3.48}, {"member": "B4C (Cm)", "note": "It is (0/−2) in DD-RSH-CAM. None was found in r²SCAN and HSE06.", "DD-RSH-CAM": 4.0}, {"member": "InAl7N8 (Cm)", "note": "It is (0/−2) in each method. It was also given starting structures that our other runs suggested, which other members may have lacked. At a charge of +3, +2 and +1 it has taken one N's site in r²SCAN, so the atom without a site is the host's.", "r²SCAN": 3.08, "HSE06": 3.06, "DD-RSH-CAM": 3.61}, {"member": "Al7BN8 (Cm)", "note": "It is (0/−2) in each method. It was also given starting structures that our other runs suggested, which other members may have lacked. At a charge of +3 and 0 it has taken one N's site in r²SCAN, so the atom without a site is the host's.", "r²SCAN": 3.01, "HSE06": 3.0, "DD-RSH-CAM": 3.69}, {"member": "C (Fd-3m)", "note": "None is counted, though there may be one, in each method."}, {"member": "GaAl7N8 (Cm)", "note": "It is (0/−2) in each method. It was also given starting structures that our other runs suggested, which other members may have lacked. At a charge of +3, +2 and +1 it has taken one N's site in r²SCAN, so the atom without a site is the host's.", "r²SCAN": 3.23, "HSE06": 3.2, "DD-RSH-CAM": 3.8}, {"member": "ScAl7N8 (Cm)", "note": "It is (0/−2) in each method. It was also given starting structures that our other runs suggested, which other members may have lacked. At a charge of +4, +3, +2, +1 and 0 it has taken one N's site in r²SCAN, so the atom without a site is the host's.", "r²SCAN": 3.42, "HSE06": 3.39, "DD-RSH-CAM": 3.94}, {"member": "BN (P6_3/mmc)", "r²SCAN+rVV10": 2.37, "HSE06": 2.59, "DD-RSH-CAM": 3.32}, {"member": "AlN (P6_3mc)", "note": "It is (0/−2) in each method. It was also given starting structures that our other runs suggested, which other members may have lacked. At a charge of +3, +2 and +1 it has taken one N's site in r²SCAN, so the atom without a site is the host's.", "r²SCAN": 3.35, "HSE06": 3.3, "DD-RSH-CAM": 3.93}, {"member": "Si2CN4 (Aea2)", "note": "It is (0/−2) in each method. It was also given starting structures that our other runs suggested, which other members may have lacked. At a charge of +2 it has taken one N's site in r²SCAN, so the atom without a site is the host's.", "r²SCAN": 2.83, "HSE06": 2.87, "DD-RSH-CAM": 3.93}, {"member": "Si3N4 (P6_3/m)", "note": "It is (0/−2) in HSE06. It was also given starting structures that our other runs suggested, which other members may have lacked. At a charge of +2 and +1 it has taken one N's site in r²SCAN, so the atom without a site is the host's.", "r²SCAN": 2.38, "HSE06": 2.45, "DD-RSH-CAM": 3.11}, {"member": "BN (F-43m)", "note": "It is (0/−2) in each method.", "r²SCAN": 5.62, "HSE06": 5.63, "DD-RSH-CAM": 6.17}, {"member": "Si3N4 (P31c)", "note": "It is (0/−2) in each method. It was also given starting structures that our other runs suggested, which other members may have lacked. At a charge of +3 and +2 it has taken one N's site in r²SCAN, so the atom without a site is the host's.", "r²SCAN": 2.65, "HSE06": 2.57, "DD-RSH-CAM": 3.27}, {"member": "CaF2 (Fm-3m)", "note": "At a charge of −1 and −2 it has taken one F's site in r²SCAN, so the atom without a site is the host's.", "r²SCAN": 3.75, "HSE06": 3.85, "DD-RSH-CAM": 6.96}, {"member": "MgF2 (P4_2/mnm)", "note": "It has no larger supercell. At a charge of −2 it has taken one F's site in r²SCAN, so the atom without a site is the host's.", "r²SCAN": 4.67, "HSE06": 4.89, "DD-RSH-CAM": 7.92}, {"member": "AlF3 (R-3c)", "note": "At a charge of −1 and −2 it has taken one F's site in r²SCAN, so the atom without a site is the host's.", "r²SCAN": 6.03, "HSE06": 6.23, "DD-RSH-CAM": 9.52}], "agreement": {"margin": 0.05, "all methods": {"on_each_member's_sign": {"agree": 61, "disagree": 0, "too_close_to_tell": 2}, "on_each_pair's_order": {"agree": 1778, "disagree": 33, "too_close_to_tell": 80}}, "HSE06 against DD-RSH-CAM": {"on_each_member's_sign": {"agree": 59, "disagree": 0, "too_close_to_tell": 2}, "on_each_pair's_order": {"agree": 1733, "disagree": 22, "too_close_to_tell": 75}, "mean_difference": -0.334, "mean_absolute_difference_as_percent_of_the_mean_size": 17.3, "mean_absolute_difference_in_changes_between_members_as_percent_of_their_mean_size": 28.9}, "r²SCAN against DD-RSH-CAM": {"on_each_member's_sign": {"agree": 34, "disagree": 0}, "on_each_pair's_order": {"agree": 523, "disagree": 19, "too_close_to_tell": 19}, "mean_difference": -0.628, "mean_absolute_difference_as_percent_of_the_mean_size": 20.9, "mean_absolute_difference_in_changes_between_members_as_percent_of_their_mean_size": 35.4}, "r²SCAN+rVV10 against DD-RSH-CAM": {"on_each_member's_sign": {"agree": 26, "disagree": 0, "too_close_to_tell": 2}, "on_each_pair's_order": {"agree": 347, "disagree": 7, "too_close_to_tell": 24}, "mean_difference": -0.133, "mean_absolute_difference_as_percent_of_the_mean_size": 15.3, "mean_absolute_difference_in_changes_between_members_as_percent_of_their_mean_size": 24.3}}}, {"quantity": "formation energy from the elements at 0 K, with the Fermi level in mid-gap, in eV", "methods_and_checks": ["The guest comes from its element at 0 K, and any atom that it replaces returns to its own, so no compound limits their chemical potentials. The Fermi level is in the middle of HSE06's gap, and each method has its own lowest charge there. The elements have r²SCAN's structures and magnetic orders in each method, but for weak moments and moves worth under 0.05 eV, and any change that r²SCAN found in a larger supercell is added in each. Unless it's noted otherwise, the r²SCAN and rev-vdW-DF2 values are VASP's, shifted by our DFT code's difference from it on single points in r²SCAN. The HSE06 value comes from the same code and supercells as its levels, with no dispersion forces. The rev-vdW-DF2 value comes from single points in VASP on r²SCAN's structures and spins, at each charge within 0.5 eV of the lowest in r²SCAN. HSE06's and rev-vdW-DF2's formation energies haven't been checked against measurements."], "members": [{"member": "InN (P6_3mc)", "note": "The charge in mid-gap is +2 in r²SCAN, +3 in rev-vdW-DF2. It was also given starting structures that our other runs suggested, which other members may have lacked. At a charge of +3 and +2 it has taken one N's site in r²SCAN, so the atom without a site is the host's.", "r²SCAN": -1.75, "rev-vdW-DF2": -1.54}, {"member": "InSb (F-43m)", "r²SCAN+rVV10": -1.03, "HSE06": -0.7, "rev-vdW-DF2": -1.04}, {"member": "InAs (F-43m)", "r²SCAN+rVV10": -0.79, "HSE06": -0.48, "rev-vdW-DF2": -0.8}, {"member": "MoSi2 (P6_222)", "r²SCAN": 0.74, "rev-vdW-DF2": 0.63}, {"member": "Sb2Te3 (R-3m)", "r²SCAN+rVV10": -1.04, "HSE06": -0.74, "rev-vdW-DF2": -1.11}, {"member": "RuSi (P2_13)", "r²SCAN": 0.81, "HSE06": 1.07, "rev-vdW-DF2": 0.7}, {"member": "Te (P3_121)", "r²SCAN+rVV10": -0.46, "HSE06": -0.15, "rev-vdW-DF2": -0.56}, {"member": "Ge (Fd-3m)", "r²SCAN": -1.28, "HSE06": -1.08, "rev-vdW-DF2": -1.24}, {"member": "BiSbTe3 (P2/m)", "note": "The charge in mid-gap is −2 in r²SCAN+rVV10, 0 in HSE06, −2 in rev-vdW-DF2.", "r²SCAN+rVV10": -0.79, "HSE06": -0.48, "rev-vdW-DF2": -0.81}, {"member": "GeTe (R3m)", "r²SCAN+rVV10": -1.22, "HSE06": -0.92, "rev-vdW-DF2": -1.16}, {"member": "GaSb (F-43m)", "r²SCAN+rVV10": -1.24, "HSE06": -0.88, "rev-vdW-DF2": -1.23}, {"member": "Bi3SbTe6 (R-3m)", "r²SCAN+rVV10": -0.75, "HSE06": -0.46, "rev-vdW-DF2": -0.78}, {"member": "GeSi3 (P-4m2)", "r²SCAN": -2.83, "HSE06": -2.66, "rev-vdW-DF2": -2.72}, {"member": "PbSe (Fm-3m)", "r²SCAN+rVV10": -0.65, "HSE06": -0.11, "rev-vdW-DF2": -0.69}, {"member": "PbS (Fm-3m)", "r²SCAN+rVV10": -0.71, "HSE06": -0.17, "rev-vdW-DF2": -0.78}, {"member": "Bi2Se3 (R-3m)", "r²SCAN+rVV10": -0.19, "HSE06": 0.18, "rev-vdW-DF2": -0.38}, {"member": "Bi2Te3 (R-3m)", "r²SCAN+rVV10": -0.5, "HSE06": -0.17, "rev-vdW-DF2": -0.61}, {"member": "In3AlAs4 (P-43m)", "r²SCAN+rVV10": -1.88, "HSE06": -1.65, "rev-vdW-DF2": -1.78}, {"member": "GaAlSb2 (P-4m2)", "r²SCAN+rVV10": -2.06, "HSE06": -1.76, "rev-vdW-DF2": -1.97}, {"member": "As2Se3 (C2/m)", "r²SCAN+rVV10": -0.61, "rev-vdW-DF2": -0.64}, {"member": "GeSi (F-43m)", "r²SCAN": -1.98, "HSE06": -1.78, "rev-vdW-DF2": -1.95}, {"member": "Si (Fd-3m)", "r²SCAN": -2.64, "HSE06": -2.47, "rev-vdW-DF2": -2.59}, {"member": "In4AsP3 (P-43m)", "note": "It was also given starting structures that our other runs suggested, which other members may have lacked.", "r²SCAN+rVV10": -1.38, "HSE06": -1.15, "rev-vdW-DF2": -1.31}, {"member": "InSe (R3m)", "r²SCAN+rVV10": -1.83, "HSE06": -1.48, "rev-vdW-DF2": -1.68}, {"member": "MoTe2 (P6_3/mmc)", "r²SCAN+rVV10": -0.71, "HSE06": -0.18, "rev-vdW-DF2": -0.92}, {"member": "GaAs (F-43m)", "r²SCAN": -0.79, "HSE06": -0.58, "rev-vdW-DF2": -0.87}, {"member": "MoSe2 (P6_3/mmc)", "r²SCAN+rVV10": 0.06, "HSE06": 0.59, "rev-vdW-DF2": -0.13}, {"member": "MoS2 (P6_3/mmc)", "r²SCAN+rVV10": -0.18, "HSE06": 0.08, "rev-vdW-DF2": -0.2}, {"member": "MoS2 (R3m)", "r²SCAN+rVV10": -0.21, "HSE06": 0.06, "rev-vdW-DF2": -0.22}, {"member": "GeSe (Pnma)", "r²SCAN+rVV10": -1.46, "HSE06": -1.21, "rev-vdW-DF2": -1.28}, {"member": "Al2SbAs (P-4m2)", "note": "It has no larger supercell.", "r²SCAN+rVV10": -2.58, "HSE06": -2.14, "rev-vdW-DF2": -2.6}, {"member": "InP (F-43m)", "r²SCAN+rVV10": -1.28, "HSE06": -1.0, "rev-vdW-DF2": -1.24}, {"member": "Ga7AlAs8 (F-43m)", "r²SCAN": -1.57, "HSE06": -1.38, "rev-vdW-DF2": -1.57}, {"member": "CdSe (P6_3mc)", "r²SCAN+rVV10": 0.12, "HSE06": 0.44, "rev-vdW-DF2": 0.07}, {"member": "Ge4Se3S (P-1)", "r²SCAN+rVV10": -1.49, "HSE06": -1.25, "rev-vdW-DF2": -1.29}, {"member": "Sb2Se3 (Pnma)", "r²SCAN+rVV10": -1.05, "HSE06": -0.5, "rev-vdW-DF2": -1.03}, {"member": "WSe2 (P6_3/mmc)", "r²SCAN+rVV10": -0.35, "HSE06": 0.17, "rev-vdW-DF2": -0.49}, {"member": "WS2 (P6_3/mmc)", "r²SCAN+rVV10": -0.05, "HSE06": 0.26, "rev-vdW-DF2": -0.05}, {"member": "Al4Sb3As (P-43m)", "note": "It has no larger supercell.", "r²SCAN+rVV10": -2.26, "HSE06": -1.96, "rev-vdW-DF2": -2.34}, {"member": "CdTe (F-43m)", "r²SCAN+rVV10": -0.09, "HSE06": 0.24, "rev-vdW-DF2": -0.18}, {"member": "Ge4SeS3 (P-1)", "r²SCAN+rVV10": -1.42, "HSE06": -1.2, "rev-vdW-DF2": -1.18}, {"member": "Ga3AlAs4 (P-43m)", "r²SCAN": -1.56, "HSE06": -1.39, "rev-vdW-DF2": -1.55}, {"member": "HfS2 (P-3m1)", "note": "It was also given starting structures that our other runs suggested, which other members may have lacked.", "r²SCAN+rVV10": -1.16, "HSE06": -0.94, "rev-vdW-DF2": -1.32}, {"member": "BAs (F-43m)", "r²SCAN": -0.18, "HSE06": -0.06, "rev-vdW-DF2": -0.27}, {"member": "Al8SbAs7 (F-43m)", "r²SCAN": -2.34, "HSE06": -2.11, "rev-vdW-DF2": -2.47}, {"member": "BP (F-43m)", "r²SCAN": -0.02, "HSE06": 0.05, "rev-vdW-DF2": -0.11}, {"member": "AlSb (F-43m)", "r²SCAN+rVV10": -2.41, "HSE06": -2.15, "rev-vdW-DF2": -2.54}, {"member": "GaAlAs2 (P-4m2)", "r²SCAN": -1.52, "HSE06": -1.35, "rev-vdW-DF2": -1.54}, {"member": "Sb2S3 (Pnma)", "note": "At a charge of +4 it has taken one S's site in r²SCAN+rVV10, so the atom without a site is the host's.", "r²SCAN+rVV10": -1.14, "HSE06": -0.66, "rev-vdW-DF2": -1.17}, {"member": "As2Se3 (P2_1/c)", "r²SCAN+rVV10": -0.68, "HSE06": -0.47, "rev-vdW-DF2": -0.75}, {"member": "CdS (F-43m)", "r²SCAN": 0.21, "HSE06": 0.35, "rev-vdW-DF2": 0.07}, {"member": "Ta3N5 (Cmcm)", "note": "It was also given starting structures that our other runs suggested, which other members may have lacked. At a charge of +4, +2 and 0 it has taken one N's site in r²SCAN, so the atom without a site is the host's.", "r²SCAN": -1.88, "HSE06": -1.8, "rev-vdW-DF2": -2.05}, {"member": "CdS (P6_3mc)", "note": "It was also given starting structures that our other runs suggested, which other members may have lacked.", "r²SCAN+rVV10": 0.07, "HSE06": 0.37, "rev-vdW-DF2": 0.04}, {"member": "SiC (F-43m)", "note": "It was also given starting structures that our other runs suggested, which other members may have lacked. At a charge of +4 it has taken one C's site in r²SCAN, so the atom without a site is the host's.", "r²SCAN": 1.28, "HSE06": 1.3, "rev-vdW-DF2": 1.17}, {"member": "GeSe2 (I-42d)", "r²SCAN+rVV10": -0.8, "HSE06": -0.58, "rev-vdW-DF2": -0.93}, {"member": "GeAsSe (Pnna)", "r²SCAN+rVV10": -1.11, "HSE06": -0.89, "rev-vdW-DF2": -1.06}, {"member": "AlAs (F-43m)", "note": "The charge in mid-gap is 0 in r²SCAN, 0 in HSE06, −2 in rev-vdW-DF2.", "r²SCAN": -1.58, "HSE06": -1.42, "rev-vdW-DF2": -1.78}, {"member": "GaP (F-43m)", "r²SCAN": -1.32, "HSE06": -1.12, "rev-vdW-DF2": -1.37}, {"member": "ZnTe (F-43m)", "r²SCAN+rVV10": -0.39, "HSE06": 0.0, "rev-vdW-DF2": -0.44}, {"member": "InAl3As4 (P-43m)", "note": "It was also given starting structures that our other runs suggested, which other members may have lacked.", "r²SCAN": -1.86, "HSE06": -1.59, "rev-vdW-DF2": -2.04}, {"member": "ZnSe (F-43m)", "r²SCAN": 0.28, "HSE06": 0.51, "rev-vdW-DF2": 0.12}, {"member": "Ga3AlP4 (P-43m)", "r²SCAN": -1.81, "HSE06": -1.66, "rev-vdW-DF2": -1.76}, {"member": "InAlP2 (P-4m2)", "r²SCAN": -2.16, "HSE06": -2.04, "rev-vdW-DF2": -2.11}, {"member": "AlP (F-43m)", "r²SCAN": -1.91, "HSE06": -1.78, "rev-vdW-DF2": -1.93}, {"member": "GaAl3P4 (P-43m)", "r²SCAN": -1.75, "HSE06": -1.63, "rev-vdW-DF2": -1.72}, {"member": "MgZn7Se8 (F-43m)", "r²SCAN": -0.22, "HSE06": -0.02, "rev-vdW-DF2": -0.32}, {"member": "InAl3P4 (P-43m)", "r²SCAN": -1.88, "rev-vdW-DF2": -1.84}, {"member": "MgZn3Se4 (P-43m)", "r²SCAN": -0.35, "HSE06": -0.16, "rev-vdW-DF2": -0.46}, {"member": "GaN (P6_3mc)", "note": "It was also given starting structures that our other runs suggested, which other members may have lacked. At a charge of +3, +2 and +1 it has taken one N's site in r²SCAN, so the atom without a site is the host's.", "r²SCAN": 1.82, "HSE06": 1.92, "rev-vdW-DF2": 1.75}, {"member": "Zn4SeS3 (P-43m)", "r²SCAN": 0.12, "HSE06": 0.29, "rev-vdW-DF2": 0.04}, {"member": "Mg3CdTe4 (P-43m)", "note": "The charge in mid-gap is −2 in r²SCAN+rVV10, 0 in HSE06, −2 in rev-vdW-DF2.", "r²SCAN+rVV10": -1.33, "HSE06": -0.95, "rev-vdW-DF2": -1.36}, {"member": "MgZnSe2 (P-4m2)", "note": "It was also given starting structures that our other runs suggested, which other members may have lacked.", "r²SCAN+rVV10": -0.81, "HSE06": -0.55, "rev-vdW-DF2": -0.89}, {"member": "SiC (P6_3mc)", "note": "It was also given starting structures that our other runs suggested, which other members may have lacked.", "r²SCAN": 1.21, "HSE06": 1.22, "rev-vdW-DF2": 1.09}, {"member": "ZnS (F-43m)", "r²SCAN": 0.31, "HSE06": 0.51, "rev-vdW-DF2": 0.2}, {"member": "YAl3N4 (Cm)", "note": "It was also given starting structures that our other runs suggested, which other members may have lacked. At a charge of +4, +3, +2, +1 and 0 it has taken one N's site in r²SCAN, so the atom without a site is the host's.", "r²SCAN": -2.7, "HSE06": -2.58, "rev-vdW-DF2": -2.62}, {"member": "B4C (Cm)", "r²SCAN": -1.75, "HSE06": -1.78, "rev-vdW-DF2": -1.83}, {"member": "InAl7N8 (Cm)", "note": "It was also given starting structures that our other runs suggested, which other members may have lacked. At a charge of +3, +2 and +1 it has taken one N's site in r²SCAN, so the atom without a site is the host's.", "r²SCAN": 0.47, "HSE06": 0.55, "rev-vdW-DF2": 0.5}, {"member": "Al7BN8 (Cm)", "note": "It was also given starting structures that our other runs suggested, which other members may have lacked. At a charge of +3 and 0 it has taken one N's site in r²SCAN, so the atom without a site is the host's.", "r²SCAN": -1.47, "HSE06": -1.45, "rev-vdW-DF2": -1.32}, {"member": "C (Fd-3m)", "r²SCAN": 7.44, "HSE06": 7.23, "rev-vdW-DF2": 7.15}, {"member": "GaAl7N8 (Cm)", "note": "It was also given starting structures that our other runs suggested, which other members may have lacked. At a charge of +3, +2 and +1 it has taken one N's site in r²SCAN, so the atom without a site is the host's.", "r²SCAN": 1.32, "HSE06": 1.37, "rev-vdW-DF2": 1.28}, {"member": "ScAl7N8 (Cm)", "note": "It was also given starting structures that our other runs suggested, which other members may have lacked. At a charge of +4, +3, +2, +1 and 0 it has taken one N's site in r²SCAN, so the atom without a site is the host's.", "r²SCAN": 0.01, "rev-vdW-DF2": -0.01}, {"member": "BN (P6_3/mmc)", "note": "The charge in mid-gap is −1 in r²SCAN+rVV10, −2 in HSE06, −2 in rev-vdW-DF2.", "r²SCAN+rVV10": 1.25, "HSE06": 1.63, "rev-vdW-DF2": 0.9}, {"member": "AlN (P6_3mc)", "note": "It was also given starting structures that our other runs suggested, which other members may have lacked. At a charge of +3, +2 and +1 it has taken one N's site in r²SCAN, so the atom without a site is the host's.", "r²SCAN": 1.42, "HSE06": 1.47, "rev-vdW-DF2": 1.37}, {"member": "Si2CN4 (Aea2)", "note": "It was also given starting structures that our other runs suggested, which other members may have lacked. At a charge of +2 it has taken one N's site in r²SCAN, so the atom without a site is the host's.", "r²SCAN": 0.37, "HSE06": 0.57, "rev-vdW-DF2": -0.03}, {"member": "Si3N4 (P6_3/m)", "note": "It was also given starting structures that our other runs suggested, which other members may have lacked. At a charge of +2 and +1 it has taken one N's site in r²SCAN, so the atom without a site is the host's.", "r²SCAN": 0.8, "rev-vdW-DF2": 0.39}, {"member": "BN (F-43m)", "r²SCAN": 6.56, "HSE06": 6.39, "rev-vdW-DF2": 6.35}, {"member": "Si3N4 (P31c)", "note": "It was also given starting structures that our other runs suggested, which other members may have lacked. At a charge of +3 and +2 it has taken one N's site in r²SCAN, so the atom without a site is the host's.", "r²SCAN": 0.77, "rev-vdW-DF2": 0.24}, {"member": "CaF2 (Fm-3m)", "note": "At a charge of −1 and −2 it has taken one F's site in r²SCAN, so the atom without a site is the host's.", "r²SCAN": 2.3, "HSE06": 2.75, "rev-vdW-DF2": 2.29}, {"member": "MgF2 (P4_2/mnm)", "note": "The charge in mid-gap is −1 in r²SCAN, 0 in HSE06, 0 in rev-vdW-DF2. It has no larger supercell. At a charge of −2 it has taken one F's site in r²SCAN, so the atom without a site is the host's.", "r²SCAN": 3.58, "HSE06": 3.8, "rev-vdW-DF2": 3.48}, {"member": "AlF3 (R-3c)", "note": "At a charge of −1 and −2 it has taken one F's site in r²SCAN, so the atom without a site is the host's.", "r²SCAN": 3.03, "HSE06": 3.21, "rev-vdW-DF2": 2.88}], "agreement": {"margin": 0.1, "all methods": {"on_each_member's_sign": {"agree": 73, "disagree": 4, "too_close_to_tell": 13}, "on_each_pair's_order": {"agree": 3377, "disagree": 28, "too_close_to_tell": 301}}, "HSE06 against rev-vdW-DF2": {"on_each_member's_sign": {"agree": 67, "disagree": 4, "too_close_to_tell": 12}, "on_each_pair's_order": {"agree": 3117, "disagree": 25, "too_close_to_tell": 261}, "mean_difference": 0.287, "mean_absolute_difference_as_percent_of_the_mean_size": 21.9, "mean_absolute_difference_in_changes_between_members_as_percent_of_their_mean_size": 12.4}, "r²SCAN against rev-vdW-DF2": {"on_each_member's_sign": {"agree": 42, "disagree": 0, "too_close_to_tell": 5}, "on_each_pair's_order": {"agree": 1007, "disagree": 3, "too_close_to_tell": 71}, "mean_difference": 0.0779, "mean_absolute_difference_as_percent_of_the_mean_size": 7.4, "mean_absolute_difference_in_changes_between_members_as_percent_of_their_mean_size": 6.7}, "r²SCAN+rVV10 against rev-vdW-DF2": {"on_each_member's_sign": {"agree": 38, "disagree": 0, "too_close_to_tell": 5}, "on_each_pair's_order": {"agree": 793, "disagree": 1, "too_close_to_tell": 109}, "mean_difference": 0.0312, "mean_absolute_difference_as_percent_of_the_mean_size": 9.0, "mean_absolute_difference_in_changes_between_members_as_percent_of_their_mean_size": 16.0}}}]}